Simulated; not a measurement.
{"formula": "Cd2Ge2AsP3", "space_group": "C2", "property": "Seebeck coefficient against doping and temperature", "of": {"carriers": "holes"}, "method": {"name": "Boltzmann equation at a constant relaxation time, on HSE06's bands with spin–orbit coupling, as our own script fitted them to its levels and r²SCAN's", "program": "The DFT code and BoltzTraP2 26.3.1", "known_error": "In our tests on 16 doped crystals with gaps under 1 eV in r²SCAN, it missed 66 measured coefficients by 20 μV/K in the median, and nine in ten by under 70."}, "notes": ["BoltzTraP2 interpolated the bands from 384 k-points that symmetry leaves distinct, and misses further points near the edges by about 1 meV.", "Each mass is that of one parabolic band with as many holes and the same conductivity or Seebeck coefficient.", "The values without an axis are for grains of all orientations side by side. In so low a symmetry the axes are the conductivity's principal ones, which are found anew at each doping and temperature.", "While one sign of carrier conducts, the coefficient depends on how the relaxation time changes with energy, and not on its length. The second set of values has scattering in proportion to the density of states, which in doped crystals missed measurements by more, nearly always falling short, and sometimes had the wrong sign.", "Doping only moves the Fermi level in the static crystal's bands, which is crude at 10²¹ per cm³. Phonon drag and polarons are left out, and whether the crystal can be so doped or so heated isn't calculated."], "caution": "Some of these results are doubtful; see the notes after them.", "structure": {"cell": {"a": 12.357, "b": 5.797, "c": 5.834, "beta": 117.71}, "sites": [["Cd", "4c", 0.1293, 0, 0.8706], ["Ge", "4c", 0.1266, 0.4874, 0.3812], ["As", "2a", 0, 0.7151, 0], ["P", "2b", 0, 0.2738, 0.5], ["P", "4c", 0.2495, 0.2395, 0.2846]], "relaxed_in": "r²SCAN", "starting_structure": "a calculated one from the Open Quantum Materials Database"}, "values": {"net_doping_per_cm3": [1e+18, 1e+19, 1e+20, 1e+21], "seebeck_coefficient_microvolt_per_K": {"300 K": [364, 197, 104, 46], "600 K": [535, 345, 191, 87], "900 K": [634, 439, 259, 121]}, "seebeck_coefficient_with_scattering_by_density_of_states_microvolt_per_K": {"300 K": [261, 92, 26, 8], "600 K": [392, 204, 69, 17], "900 K": [482, 289, 122, 31]}, "seebeck_coefficient_by_axis_microvolt_per_K": {"best conducting": {"300 K": [341, 175, 91, 46], "600 K": [508, 320, 174, 87], "900 K": [613, 418, 243, 120]}, "second": {"300 K": [395, 224, 109, 44], "600 K": [553, 360, 194, 85], "900 K": [641, 444, 260, 119]}, "third": {"300 K": [387, 216, 118, 48], "600 K": [561, 370, 212, 90], "900 K": [658, 462, 279, 124]}}, "conductivity_over_relaxation_time_1e18_per_ohm_m_s": {"300 K": [0.089, 0.79, 6.1, 45], "600 K": [0.065, 0.64, 5.6, 43], "900 K": [0.054, 0.53, 5.0, 39]}, "conductivity_over_relaxation_time_by_axis_1e18_per_ohm_m_s": {"best conducting": {"300 K": [0.15, 1.2, 7.5, 48], "600 K": [0.088, 0.84, 6.7, 46], "900 K": [0.064, 0.63, 5.7, 41]}, "second": {"300 K": [0.066, 0.64, 6.1, 43], "600 K": [0.059, 0.59, 5.6, 41], "900 K": [0.051, 0.51, 4.9, 38]}, "third": {"300 K": [0.054, 0.51, 4.6, 43], "600 K": [0.049, 0.48, 4.6, 41], "900 K": [0.045, 0.45, 4.4, 38]}}, "undoped_seebeck_coefficient_microvolt_per_K": {"900 K": -454}, "undoped_seebeck_coefficient_with_scattering_by_density_of_states_microvolt_per_K": {"900 K": -744}, "undoped_seebeck_coefficient_by_axis_microvolt_per_K": {"best conducting": {"900 K": -424}, "second": {"900 K": -457}, "third": {"900 K": -487}}, "undoped_conductivity_over_relaxation_time_1e18_per_ohm_m_s": {"900 K": 0.00085}, "undoped_conductivity_over_relaxation_time_by_axis_1e18_per_ohm_m_s": {"best conducting": {"900 K": 0.00094}, "second": {"900 K": 0.00082}, "third": {"900 K": 0.00079}}, "undoped_carriers_of_each_sign_per_cm3": {"900 K": 3300000000000000.0}, "fermi_level_below_the_valence_band_top_eV": {"300 K": [-0.04, 0.03, 0.14, 0.36], "600 K": [-0.16, -0.04, 0.11, 0.34], "900 K": [-0.33, -0.15, 0.05, 0.31]}, "conductivity_mass_in_electron_masses": {"300 K": [0.32, 0.36, 0.46, 0.63], "600 K": [0.43, 0.44, 0.5, 0.66], "900 K": [0.53, 0.53, 0.56, 0.72]}, "seebeck_mass_in_electron_masses": {"300 K": [0.36, 0.43, 0.81, 1.6], "600 K": [0.69, 0.73, 0.96, 1.5], "900 K": [1.0, 1.0, 1.1, 1.5]}, "highest_power_factor_over_relaxation_time_1e10_W_per_m_K2_s": {"300 K": 9.5, "600 K": 33, "900 K": 57}, "doping_at_that_power_factor_per_cm3": {"300 K": 1e+21, "600 K": 9e+20, "900 K": 9e+20}, "seebeck_coefficient_at_that_power_factor_microvolt_per_K": {"300 K": 46, "600 K": 90, "900 K": 125}, "with_a_coefficient_of_at_least_100_microvolt_per_K": {"highest_power_factor_over_relaxation_time_1e10_W_per_m_K2_s": {"300 K": 6.8, "600 K": 32}, "doping_at_that_power_factor_per_cm3": {"300 K": 1e+20, "600 K": 7e+20}, "seebeck_coefficient_at_that_power_factor_microvolt_per_K": {"300 K": 100, "600 K": 100}}, "gap_of_these_bands_eV": 1.34}, "ground_state": {"method": "r²SCAN", "program": "dft", "energy_above_hull_meV_per_atom": 3, "magnetic_order": "none"}, "notes_on_the_results": {"notes": ["The bands are r²SCAN's, corrected by a fit to HSE06's own levels at 41 k-points. Near the edges the fit misses a point that is left out of it by about 2 meV, on average.", "The bands have a gap of 1.34 eV, against a gap of 0.93 eV in r²SCAN with spin–orbit coupling.", "Within 0.3 eV of their top, the valence bands have maxima at Γ (one valley) and at Γ (one valley, 0.20 eV lower).", "The undoped values hang on the gap, and the coefficient above all on the assumption that electrons and holes have the same relaxation time. At 900 K they hold only for a perfect crystal, since a real one's defects can outnumber so few carriers. At 300 and 600 K the gap is too wide for the sums to give them.", "The highest power factor is sought among the dopings of 10¹⁷ to 10²¹ per cm³ that give the coefficient the carriers' own sign, and leave the Fermi level within 0.5 eV of the gap. At 300 K it is still rising at one of those limits. At 300 and 600 K its coefficient is under 100 μV/K in size, so the carriers' own conduction of heat would leave a poor thermoelectric.", "The remaining notes are on the crystal's structure and ground state.", "At its size, the gap in r²SCAN is typically 20 to 40% too narrow, by our tests, and can be under half the real one."]}, "run_times": {"this_property": ["r²SCAN+SOC single point with band energies, 7 runs (8 atoms, 120 k-points): from 17 s (bands at 10 k-points) to 41 s (bands at 84 k-points) on 16 vCPUs (AMD EPYC), summing to 3.3 min.", "Gaussian-process model of a hybrid's correction to the bands, 3 runs: 1 to 2 s each on 4 vCPUs (AMD EPYC), summing to 4 s.", "HSE06+SOC single point with band energies, 2 runs (8 atoms, 3×3×3 k-mesh, light settings): 2.2 min (bands at 13 k-points) and 4.2 min (bands at 18 k-points) on 16 vCPUs (AMD EPYC).", "BoltzTraP2, band interpolation and Boltzmann transport (8 atoms, 14 bands, 384 irreducible k-points): 19 s on 4 vCPUs (AMD EPYC).", "BoltzTraP2, band interpolation and search for valleys (8 atoms, 14 bands, 384 irreducible k-points): 18 s on 4 vCPUs (AMD EPYC).", "Together these used 2.6 vCPU-hours."]}}